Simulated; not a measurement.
{"formula": "Ag2Te2Se3", "space_group": "P-1", "property": "orbital make-up of the electronic states", "method": {"name": "r²SCAN+rVV10, with Löwdin's projections of the states", "program": "our DFT code", "known_error": "In our tests on 61 crystals, our DFT code and VASP agreed within 0.05 eV on a centre and 1 point on a share nine times in ten, but another choice of orbitals often changes a share by 10 to 60% of itself, and typically moves a centre by 0.1 eV, or by 0.3 for an early metal's d and 0.7 for a metal's p."}, "notes": ["Our DFT code projects the states on free atoms' orbitals, made orthogonal by Löwdin's method, and our own script averages over energy, so counts and shares are approximate.", "A shell's centre is the mean energy of the middle 80% of its filled states, over all its element's atoms, and its marks are the means around their 10% and 90% points. Its count includes its share of the bonds, so a formally empty shell has one too.", "Energies are from the Fermi level, and states are counted down to −12 eV, or −17 for Te 5s, Te 5p and Se 4p. A shell may have gaps between its marks, so its centre is a mean and needn't be a level. Weight in a distant band can pull a mark far out, and the centre too.", "Densities of states are of both spins, and are converged to about 5%, except beside narrow peaks and in dips. Those at the Fermi level are averaged over about 0.1 eV, so beside a steep edge they take in its tail.", "The rest of the states lies in shells that aren't named, such as most elements' outer s, or in no orbital, as between the atoms. Most metals' empty p shells aren't projected on, so their neighbours' counts and shares take in part of that weight.", "These states are calculated without spin–orbit coupling, which would split Se 4p and Te 5p."], "caution": "The crystal's structure or ground state is in some doubt; see the notes after the results.", "structure": {"cell": {"a": 3.856, "b": 6.273, "c": 8.109, "alpha": 71.76, "beta": 89.69, "gamma": 72.98}, "sites": [["Ag", "2i", 0.1299, 0.7813, 0.337], ["Te", "2i", 0.4031, 0.2099, 0.1879], ["Se", "1a", 0, 0, 0], ["Se", "2i", 0.2062, 0.5792, 0.6665]], "relaxed_in": "r²SCAN+rVV10", "starting_structure": "a calculated one from the Alexandria database"}, "values": {"filled_shells": {"Ag 4d": {"electrons_per_atom": 9.8, "centre_eV": -4.38, "lower_mark_eV": -5.5, "upper_mark_eV": -3.0}, "Te 5s": {"electrons_per_atom": 1.9, "centre_eV": -11.39, "lower_mark_eV": -14.4, "upper_mark_eV": -5.8}, "Te 5p": {"electrons_per_atom": 3.8, "centre_eV": -3.41, "lower_mark_eV": -7.5, "upper_mark_eV": -0.8}, "Se 4p": {"electrons_per_atom": 4.5, "centre_eV": -3.58, "lower_mark_eV": -6.6, "upper_mark_eV": -1.2}}, "states_at_the_fermi_level_per_eV_per_atom": 0.34, "mean_states_per_eV_per_atom_in_ranges_from_the_fermi_level": {"−1.5 to 0 eV": 0.47, "−0.3 to 0 eV": 0.3, "0 to 0.3 eV": 0.35, "0 to 1.5 eV": 0.38}, "shares_at_the_fermi_level_percent": {"Te 5p": 47, "Se 4p": 35, "Ag 4d": 6, "Te 5s": 1, "the rest": 11}, "states_at_the_fermi_level_per_eV_per_atom_of_its_element": {"Ag 4d": 0.075, "Te 5s": 0.009, "Te 5p": 0.56, "Se 4p": 0.27}}, "ground_state": {"method": "r²SCAN+rVV10", "program": "our DFT code", "energy_above_hull_meV_per_atom": 93, "magnetic_order": "none"}, "notes_on_the_results": {"notes": ["Within 1.5 eV of the Fermi level the density of states, per eV and atom and averaged over about 0.1 eV, is highest (0.82) at −1.20 eV. Within 1.5 eV of the Fermi level it is lowest (0.10) at the upper end of that range.", "The remaining notes are on the crystal's structure and ground state.", "Started from a learned potential's guess instead, DFT relaxes the crystal into another form, with space group P-1 and 26.11 Å³ per atom, which is 5 meV per atom lower, and which the energy above the hull doesn't count."]}, "run_times": {"this_property": ["Our DFT code, r²SCAN+rVV10 single point with density of states (7 atoms, 300 k-points, 1,944-point k-mesh for the density of states): 54 s on 16 vCPUs (AMD EPYC)."]}}